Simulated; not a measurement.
{"material": "anatase TiO₂ with 2 P for Ti and 2 N for O in 8 formula units, in the lowest arrangement found, stress-free", "wanted": "its permittivity, soft modes and gap, as a capacitor's dielectric", "series": ["anatase TiO₂ with 2 M for Ti and 2 N for O in 8 formula units, in the lowest arrangement found, stress-free: M changes", "anatase TiO₂ with n times 1 P for Ti and 1 N for O, in the lowest arrangement found, stress-free: the share changes"], "method": "Plane-wave PAW DFT in VASP 6.6.1 (a patched build, r10), at 0 K and without spin, in a neutral periodic cell, Ti₆P₂O₁₄N₂. It has a cutoff of 600 eV, mostly the GW potentials, a correction for Pulay stress, and 8 k-points, moved a quarter of a step off Γ. The learned potential PET-MAD relaxed all 90 distinct arrangements of the added and missing atoms. It then searched for distortions from 222 shaken starts, and PBEsol relaxed its lowest 3 minima and went on from the lowest. The arrangements had two searches, of which the second and longer favoured symmetric ones, and replaced the first only if PBEsol put it 3 meV per formula unit lower. As the cell repeats, its added P atoms form endless sheets of sites under 4 Å apart. Each functional relaxed the atoms and the lattice itself, and went on downhill wherever a vibration at Γ was unstable, alone or with a strain, whose stiffness was taken from the learned potential. So only distortions with this cell's period were tried. Force constants are by central differences: along all 69 directions in PBEsol, and along the soft and polar ones (12 in r²SCAN+rVV10 and 11 in the LDA) in the others, with PBEsol's between the rest. Optical permittivities and Born charges are by perturbation theory, which VASP doesn't have for meta-GGAs. So each permittivity that is labelled r²SCAN+rVV10 has that functional's structure and forces, but PBEsol's optical part and Born charges on that structure. For fields of 1 MV/cm, the atoms are relaxed at fixed strain under the field's forces on their zero-field Born charges, with the symmetry that the field leaves. Gaps are on a finer mesh through Γ. A hybrid's is for the r²SCAN+rVV10 structure, as PBEsol's gap there plus the hybrid's change from it on a coarse mesh. The dielectric-dependent hybrid is PBE0 with its share of exact exchange set to 1 over PBEsol's mean optical permittivity there.", "definitions": "Permittivities are relative and at fixed strain, for one domain with classical ions at 0 K, and have no part from moving walls, hopping defects or carriers. a, b and c are the conventional axes of the ideal anatase structure, as this cell deforms them. Where it shears them, values along a, b and c are along the three perpendicular directions that lie nearest to them. A mean is a third of the trace. A numerical range is for every force constant being 0.1 eV/Å² stiffer or softer, and a permittivity is given as over a value where a direction that carries a dipole is too flat to resolve. The permittivity between two fields is the change in electric displacement over the change in field, each applied to the relaxed cell. An axis's soft mode is the lowest transverse vibration that gives at least a tenth of the ions' permittivity along it, or else the one that gives most. Where several give about a tenth, a slight change in the forces can change which that is. A negative frequency is an imaginary one. A polar distortion is one that allows a polarisation which the ions on their ideal sites wouldn't, and may be only a dopant's off-centring. Shifts are from the nearest ideal sites, less the anions' mean shift. Their polarisation has no part from the electrons, and includes that of the atoms that move around a dopant or vacancy, which isn't ferroelectricity. Space groups hold within 0.012 Å, and coordinations are Hoppe's effective ones. A cell's framework is the bonds of the cations on Ti's sites, up to 1.3 times each one's mean length. The cell counts as its phase while it keeps most of the ideal framework's bonds, gains few others, and keeps roughly its shape, so it may be tilted, distorted, or rebuilt around a dopant.", "known_errors": ["Against measurements, where the first method is judged by marks that were set beforehand. In these checks alone, a cell with any polar distortion counts as having a 1/ε of 0, since none of the measured crystals is ferroelectric.", "1/ε of rutile, anatase, SnO₂ and GeO₂ at room temperature, in r²SCAN+rVV10, PBEsol and the LDA: 7 values are off by a mean 27%, 31% and 21%, or with signs −23%, −31% and −19% (mark 20%). That misses.", "1/ε of rutile, titanates and BaZrO₃ under 50 K, in r²SCAN+rVV10, PBEsol and the LDA: 6 values are off by a mean 32%, 49% and 31%, or with signs −27%, −49% and −2.7% (mark 20%). That misses.", "1/ε between undoped oxides or their axes, in r²SCAN+rVV10, PBEsol and the LDA: 20 changes are off by 23%, 24% and 26% of their mean size (mark 50%); the sign is right in 20, 20 and 20 of 20 (mark 80%). That passes. Scored again afterwards, with each polar cell's own permittivity: 20 changes are off by 24%, 26% and 26% of their mean size; the sign is right in 20, 19 and 20 of 20.", "1/ε with doping or alloying, in rutile, perovskites and MgO, where Al in rutile has only a sign, in r²SCAN+rVV10, PBEsol and the LDA: 7 changes are off by 132%, 122% and 136% of their mean size (mark 50%); the sign is right in 8, 5 and 7 of 10 (mark 80%). That misses. Scored again afterwards, with each polar cell's own permittivity: 7 changes are off by 62%, 72% and 63% of their mean size; the sign is right in 8, 6 and 7 of 10.", "SrTiO₃'s permittivity between ±1 MV/cm at room temperature, from a fit that is probably extrapolated, and which of two directions in rutile a field lowers more, in r²SCAN+rVV10, PBEsol and the LDA: 1 value is off by 39%, 54% and 17%, or with signs 39%, 54% and 17% (mark 30%); the sign is right in 1, 1 and 1 of 1 (mark 100%). That misses.", "Undoped oxides' soft modes at room temperature, in r²SCAN+rVV10, PBEsol and the LDA: 11 values are off by a mean 17%, 27% and 15%, or with signs −14%, −27% and −9% (mark 15%). That misses.", "Undoped oxides' lattice constants at room temperature, in r²SCAN+rVV10, PBEsol and the LDA: 12 values are off by a mean 0.2%, 0.3% and 1.2%, or with signs −0.2%, −0.3% and −1.2% (mark 0.5%). That passes.", "Undoped oxides' optical permittivity, which for the first method is PBEsol's on its structure, in r²SCAN+rVV10, PBEsol and the LDA: 7 values are off by a mean 15%, 16% and 15%, or with signs 15%, 16% and 15% (mark 10%). That misses.", "Undoped oxides' gaps, mostly optical ones, in HSE06, the dielectric-dependent hybrid, r²SCAN+rVV10, PBEsol and the LDA: 18 values are off by a mean 8%, 6%, 29%, 42% and 40%, or with signs −2.6%, 3.0%, −29%, −42% and −40% (mark 10%); 11 changes are off by 38%, 20%, 38%, 48% and 43% of their mean size (mark 50%); the sign is right in 10, 11, 10, 9 and 10 of 11 (mark 80%). That passes.", "A ferroelectric cell's permittivity is that of one frozen domain. So a dopant or strain that makes it more polar can lower it here, and yet raise it at room temperature, by bringing the Curie point nearer. No such permittivity has a check against measurements.", "A finer k-mesh moved a soft mode's force constant by up to 0.1 eV/Å² in rutile, anatase and SrTiO₃, which is about 3% of a permittivity of 100, and 30% of one of 1,000. Equivalent axes can differ by as much. Four cases were repeated whole on finer meshes, which moved their gaps by under 1%.", "In the first 63 repeats in Quantum ESPRESSO, with other potentials, PBEsol's 1/ε differed by a median 3%. Soft crystals differed more: KTaO₃'s permittivity was about 330 here and 2,500 there, and BaO's 109 and 75.", "A doped cell is one arrangement, and not an average over them. So the arrangement, and the cell's shape, can decide the sign of a change, and of a trend with the share.", "The learned potential slightly favours polar forms. Of the first 135 cells that were searched again from another seed, two ended lower, by 1 and 4 meV per formula unit. "], "doubts": ["Some of these results are doubtful; see the notes after them."], "static_permittivity_along_a_b_c": {"r²SCAN+rVV10": [27.2, 27.2, 15.8], "PBEsol": [28.3, 28.3, 16.4], "LDA": [26.0, 26.0, 15.2]}, "mean_static_permittivity": {"r²SCAN+rVV10": 23.4, "PBEsol": 24.3, "LDA": 22.4}, "optical_permittivity_along_a_b_c": {"PBEsol on the r²SCAN+rVV10 structure": [5.95, 5.95, 5.24], "PBEsol": [5.91, 5.91, 5.23], "LDA": [6.0, 6.0, 5.3]}, "along b (the most polarisable axis in PBEsol)": {"static_permittivity's_numerical_range": {"r²SCAN+rVV10": [27.0, 27.5], "PBEsol": [28.0, 28.6], "LDA": [25.8, 26.3]}, "permittivity_between_fields_of_±1_MV_per_cm": {"r²SCAN+rVV10": 27.1, "PBEsol": 28.2, "LDA": 26.0}, "polarisation_gained_in_each_field_uC_per_cm2": {"r²SCAN+rVV10": [2.33, 2.3], "PBEsol": [2.43, 2.38], "LDA": [2.22, 2.21]}, "energy_stored_in_each_field_J_per_cm3": {"r²SCAN+rVV10": [1.16, 1.14], "PBEsol": [1.22, 1.18], "LDA": [1.1, 1.1]}}, "soft_mode_along_a_b_c_per_cm": {"r²SCAN+rVV10": [426, 426, 427], "PBEsol": [410, 410, 413], "LDA": [436, 436, 427]}, "its_share_of_the_ions'_permittivity": {"r²SCAN+rVV10": [0.11, 0.11, 0.21], "PBEsol": [0.12, 0.12, 0.23], "LDA": [0.15, 0.15, 0.22]}, "the_cell's_lowest_and_highest_optical_vibration_per_cm": {"PBEsol": [78, 1171]}, "gap_eV": {"r²SCAN+rVV10": 2.19, "PBEsol": 1.84, "LDA": 1.87, "HSE06": 3.3, "dielectric-dependent hybrid": 3.37}, "dielectric-dependent_hybrid's_share_of_exact_exchange": 0.175, "space_group": {"r²SCAN+rVV10": "P2_1, with a polar distortion", "PBEsol": "P2_1, with a polar distortion", "LDA": "P2_1, with a polar distortion"}, "a_b_c_A": {"r²SCAN+rVV10": [3.721, 3.721, 9.881], "PBEsol": [3.724, 3.724, 9.942], "LDA": [3.689, 3.689, 9.786]}, "angles_deg": {"r²SCAN+rVV10": [94.4, 85.6, 92.7], "PBEsol": [94.6, 85.4, 92.8], "LDA": [94.1, 85.9, 92.4]}, "volume_per_formula_unit_A3": {"r²SCAN+rVV10": 33.98, "PBEsol": 34.23, "LDA": 33.11}, "mean_polar_shift_of_Ti_along_a_b_c_A": {"r²SCAN+rVV10": [0.018, 0.018, 0.0], "PBEsol": [0.019, 0.019, 0.0], "LDA": [0.016, 0.016, 0.0]}, "polarisation_of_the_ions'_shifts_by_formal_charges_uC_per_cm2": {"r²SCAN+rVV10": 22.6, "PBEsol": 22.3, "LDA": 23.1}, "what_explains_them_in_r²SCAN+rVV10": {"by_element": {"Ti": {"mean_bond_A": 1.932, "shortest_bond_A": 1.79, "coordination": 5.4, "largest_shift_A": 0.27, "mean_PBEsol_born_charge_along_a_b_c_e": [6.13, 6.13, 4.64]}, "P": {"mean_bond_A": 1.584, "shortest_bond_A": 1.544, "coordination": 3.9, "largest_shift_A": 1.0, "mean_PBEsol_born_charge_along_a_b_c_e": [3.99, 3.99, 4.46]}, "O": {"largest_shift_A": 0.92, "mean_PBEsol_born_charge_along_a_b_c_e": [-2.85, -2.85, -2.16]}, "N": {"largest_shift_A": 0.22, "mean_PBEsol_born_charge_along_a_b_c_e": [-2.4, -2.4, -3.22]}}, "framework's_bonds": {"ideal": 48, "lost": 4, "new": 0}, "valence_edge": {"over_the_mean_potential_at_the_oxygen_cores_eV": 123.05, "elements'_shares": {"N": 0.63, "O": 0.33}}, "conduction_edge": {"over_the_mean_potential_at_the_oxygen_cores_eV": 125.24, "elements'_shares": {"Ti": 0.97}}}, "changes": {"from": "anatase TiO₂, stress-free", "1000 over the mean static permittivity": {"r²SCAN+rVV10": 21.7, "PBEsol": 21.9, "LDA": 22.2, "methods_agree_on_the_sign": "yes"}, "the permittivity between fields of ±1 MV/cm along the most polarisable axis": {"r²SCAN+rVV10": -30.2, "PBEsol": -34.4, "LDA": -27.1, "methods_agree_on_the_sign": "yes"}, "the gap, in eV": {"r²SCAN+rVV10": -0.36, "PBEsol": -0.3, "LDA": -0.24, "HSE06": -0.39, "dielectric-dependent hybrid": -0.13, "methods_agree_on_the_sign": "yes"}}, "r²SCAN+rVV10_structure": {"cell_A": [[3.634, 3.634, 0.0], [3.801, -3.801, 0.289], [-0.36, 0.36, -9.867]], "fractional_positions": {"Ti": "0.9943 0.5102 0.4998; 0.4943 0.9898 0.5002; 0.2367 0.2069 0.2603; 0.2635 0.7658 0.7520; 0.7367 0.2931 0.7397; 0.7635 0.7342 0.2480", "P": "0.0592 0.1254 0.9409; 0.5592 0.3746 0.0591", "O": "0.0479 0.5091 0.2985; 0.9652 0.5697 0.7001; 0.0850 0.1452 0.7840; 0.4652 0.9303 0.2999; 0.2483 0.2469 0.4582; 0.5479 0.9909 0.7015; 0.9736 0.9865 0.2155; 0.2351 0.7711 0.5509; 0.1331 0.8471 0.9393; 0.4736 0.5135 0.7845; 0.7483 0.2531 0.5418; 0.6331 0.6529 0.0607; 0.7351 0.7289 0.4491; 0.5850 0.3548 0.2160", "N": "0.2579 0.2876 0.0420; 0.7579 0.2124 0.9580"}}, "notes_on_the_results": {"doubts": ["From some starts the learned potential relaxed the anatase cell into another structure, which it put about 28 meV per formula unit lower, so that cell is probably only metastable."]}, "run_times": ["a search with the learned potential PET-MAD (24 atoms): 184 s on 16 vCPUs (AMD EPYC).", "a search with the learned potential PET-MAD (24 atoms): 261 s on 32 vCPUs (Intel Xeon).", "PBEsol relaxation in VASP, 4 runs (24 atoms): 139 to 202 s each on 16 vCPUs (AMD EPYC).", "PBEsol forces on displaced atoms in VASP, 3 runs (24 atoms): 797 to 896 s each on 16 vCPUs (Intel Xeon).", "r²SCAN+rVV10 relaxation in VASP (24 atoms): 591 s on 16 vCPUs (Intel Xeon).", "PBEsol permittivity and Born charges by perturbation theory in VASP, 2 runs (24 atoms): 562 to 674 s each on 16 vCPUs (AMD EPYC).", "r²SCAN+rVV10 forces on displaced atoms in VASP, 3 runs (24 atoms): 323 to 1,176 s each on 16 vCPUs (AMD EPYC).", "r²SCAN+rVV10 relaxation under constant forces in VASP, 2 runs (24 atoms): 623 to 812 s each on 16 vCPUs (AMD EPYC).", "r²SCAN+rVV10 levels on a fine mesh in VASP (24 atoms): 356 s on 16 vCPUs (Intel Xeon).", "PBEsol relaxation under constant forces in VASP, 2 runs (24 atoms): 114 to 128 s each on 16 vCPUs (AMD EPYC, Intel Xeon).", "PBEsol levels on a fine mesh in VASP, 2 runs (24 atoms): 236 to 292 s each on 16 vCPUs (AMD EPYC).", "LDA relaxation in VASP (24 atoms): 208 s on 16 vCPUs (AMD EPYC).", "LDA forces on displaced atoms in VASP (24 atoms): 627 s on 16 vCPUs (AMD EPYC).", "LDA permittivity and Born charges by perturbation theory in VASP (24 atoms): 642 s on 16 vCPUs (AMD EPYC).", "LDA relaxation under constant forces in VASP, 2 runs (24 atoms): 110 to 186 s each on 16 vCPUs (AMD EPYC).", "LDA levels on a fine mesh in VASP (24 atoms): 280 s on 16 vCPUs (AMD EPYC).", "HSE06 single point in VASP (24 atoms): 542 s on 32 vCPUs (Intel Xeon).", "dielectric-dependent hybrid single point in VASP (24 atoms): 715 s on 32 vCPUs (AMD EPYC).", "a relaxation with the learned potential PET-MAD (24 atoms): 67 s on 8 vCPUs (AMD EPYC)."]}